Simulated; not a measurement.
{"step": "Al(CH3CH(CH2)CH3)3* + TiF4* → Al(CH3CH(CH2)CH3)3F* + TiF3*", "abbreviations": {"CH3CH(CH2)CH3": "isobutyl, C4H9"}, "face": "γ-TiAl(110)", "about": "Part of a network of reactions for the thermal atomic layer deposition of TiAl on itself. The slab was cut from the crystal at rev-vdW-DF2's lattice (a = 2.808, c = 4.064 Å), and is 8.4 Å thick, with its lowest 57% of atoms held and Al outermost. Its indices are those of the usual four-atom cell, whose a is √2 times that one. In rev-vdW-DF2 it had the lowest surface energy, by only 1 to 3%, of 8 endings of 5 low-index faces that aren't polar, each in its smallest cell, at chemical potentials midway between those of the film's equilibria with its two neighbouring solids. In rev-vdW-DF2's tests of this slab with Cl, CO and an adatom, a finer k-mesh than the energies' moved an energy of adsorption by up to 0.02 eV (1.3%), a wider cell (where the site was the same) by 0.02 eV (1.4%), and more held layers by 0.09 eV (6.0%), where the percentages are of those energies' mean size. The film is taken to be this form of the crystal, though it may grow in another, or be amorphous. The clean slab has no moment in rev-vdW-DF2, but r²SCAN+rVV10 has a magnetic state that is 5 meV an atom lower, which isn't used.", "method": "Plane-wave PAW DFT in our DFT code. rev-vdW-DF2 made the structures and vibrations, from starts that learned potentials proposed, and r²SCAN+rVV10, optB88-vdW and RPBE are single points on those structures. optB88-vdW is close kin to rev-vdW-DF2, so their agreement shows little, and RPBE has no dispersion, so it binds large fragments too weakly. A star marks what is adsorbed. Each fragment is alone in its cell on a clean face, where a film that grows is crowded and rough. Energies are electronic, with no zero-point energy unless they say so. The slab is Al64Ti48, with its lowest 64 atoms held, in a cell of 1.83 nm² by 30 Å, with a dipole correction. Its k-mesh is 2×2 shifted for structures and 2×2 shifted for energies, which are extrapolated from a Gaussian smearing of 0.2 eV. Each energy had a search for lower electronic states. rev-vdW-DF2's also tested for a magnet, and the other methods have spin only where it found one. Wavenumbers are with the slab held still, so by the reduced mass the stretch of a bond to one of its atoms is too low, by up to about half where that atom is much the lighter. Reactants and products are each at their lowest found, and apart, from runs that aren't among those timed here. For a metal complex that any cycle doses, a whole silane, H2, O2, O3 and N2O, that is only among the forms in which it lands from the gas. Atoms count as bonded within 1.22 times the sum of their covalent radii plus 0.1 Å, and hollows of different stacking aren't told apart.", "search": "The learned potential PET-MAD began 18 scans and 40 guesses with the bonds half made, and refined the lowest, which it also tried at 24 other places. Another learned potential climbed from 32 copies of the lowest tops. DFT tried 3 of the lowest paths, and a lower one may exist. Moves between sites and conformers are taken to be faster than the step. One calculator jumped between all these structures, which is the likely cause of any warning on its trajectory's energy.", "known_errors": ["Against 15 barriers of small molecules on Ru, Rh, Ir and NiAl, derived from measurements (three are those of functionals that match molecular beams, one of them RPBE), the mean absolute error was 0.41 eV (46% of the mean size) in rev-vdW-DF2, 0.50 (55%) in r²SCAN+rVV10, 0.35 (39%) in optB88-vdW and 0.16 (18%) in RPBE. On average rev-vdW-DF2 put the 7 from the gas 0.56 eV (77%) too low, the 5 splittings on the surface 0.29 eV (31%) too low and the 3 recombinations 0.28 eV (22%) too high. In rev-vdW-DF2, 29 differences between them of over 0.2 eV (0.87 on average) were 58% off, and 86% had the right sign. So rev-vdW-DF2 missed our pass mark (0.2 eV and 25%, with differences under 50% off and 85% right in sign). RPBE met it. Trends between faces are barely tested. No measured case had a halogen, a precursor or a large ligand, or was on Mo or a silicide.", "In all 26 whole reactions that were checked against tabulated enthalpies (of metal halides, carbonyls and RuO₄), all four methods put the way from the gaseous precursor to the film too far uphill, by a mean 1.6 to 1.9 eV a molecule (47% to 57% of the mean size). Their spread doesn't show this error, and how it's shared among the steps is unknown.", "A random 162 steps were searched again on PET-MAD alone, about three times as hard and from another seed. In rev-vdW-DF2 its top was over 0.1 eV lower (about 14% of a typical barrier) in 24, and that much higher in 11. Only 10 of the lower ones were converged saddles that lead to the products, and those were at most 0.5 eV lower.", "As a test of the program alone, VASP made r²SCAN+rVV10 single points on the same structures for 1099 steps of smaller fragments without spin. Its barriers differed from our DFT code's by a mean 0.004 eV (0.6% of their mean size), and by at most 0.03."], "outcome": "The top is a saddle that was converged on DFT's forces, with a negative curvature along its mode. DFT relaxations from its two sides gave the structures before and after it. Those could stop at 0.05 eV/Å, so either may be a shelf and no true minimum.", "reaction_energy_eV": {"rev-vdW-DF2": 0.25, "r²SCAN+rVV10": 0.44, "optB88-vdW": 0.08, "RPBE": -0.01, "range": "0.45 eV, 231% of their mean size (0.36 eV without RPBE)", "signs": "too near zero to tell"}, "in_rev-vdW-DF2": {"apart": {"Al(CH3CH(CH2)CH3)3*": "Al to 2 Al and 1 Ti; C to 1 Al (×2)", "TiF4*": "Ti to 4 Al and 1 Ti; F to 1 Al (×4)", "Al(CH3CH(CH2)CH3)3F*": "C to 1 Al; F to 1 Al", "TiF3*": "Ti to 4 Al and 1 Ti; F to 1 Al (×3)"}, "along_the_path": {"before": {"eV_against_the_top_on_the_structures_mesh": -0.56, "parting_Ti41–F43_Å": 2.04, "forming_Al1–F43_Å": 3.08, "bonded": "Al to 1 Al; C to 1 Al; Ti to 3 Al and 1 Ti; F to 1 Al (×3)"}, "top": {"eV_against_the_top_on_the_structures_mesh": 0.0, "parting_Ti41–F43_Å": 2.33, "forming_Al1–F43_Å": 2.57, "bonded": "Al to 2 Al and 1 Ti; C to 1 Al; Ti to 2 Al; F to 1 Al (×2)"}, "after": {"eV_against_the_top_on_the_structures_mesh": -1.5, "parting_Ti41–F43_Å": 4.47, "forming_Al1–F43_Å": 1.89, "bonded": "Al to 2 Al; C to 1 Al; Ti to 4 Al and 1 Ti; F to 1 Al (×3)"}}, "at_the_top": {"bonds_to_the_slab_Å": {"Al1–Al(s)": [2.72, 2.95], "Al1–Ti(s)": [3.21], "C28–Al(s)": [2.11], "Ti41–Al(s)": [2.75, 3.12], "F43–Al(s)": [1.81], "F44–Al(s)": [1.85]}, "own_bonds_Å": {"Al1–C2": 2.03, "C2–C5": 1.54, "C5–C7": 1.53, "C5–C11": 1.53, "Al1–C15": 2.02, "C15–C18": 1.54, "C18–C20": 1.53, "C18–C24": 1.53, "Al1–C28": 2.5, "C28–C31": 1.55, "C31–C33": 1.53, "C31–C37": 1.53, "Ti41–F42": 1.79, "Ti41–F43": 2.33, "Ti41–F44": 2.03, "Ti41–F45": 1.79}, "bader_charge_e": -1.86, "bader_charges_e": {"Al1": 1.69, "C2": -0.65, "C5": 0.09, "C7": 0.03, "C11": 0.01, "C15": -0.64, "C18": 0.08, "C20": 0.02, "C24": 0.03, "C28": -0.75, "C31": 0.07, "C33": 0.01, "C37": 0.02, "Ti41": 1.79, "F42": -0.65, "F43": -0.93, "F44": -0.88, "F45": -0.62}, "work_function_eV": {"clean": 4.27, "with_it": 4.43}, "d_band_centre_of_the_bonded_atoms_when_clean_eV": 1.13, "largest_move_of_a_slab_atom_Å": 0.3, "wavenumbers_cm-1": "72i 44 45 53 54 60 64 67 67 77 85 89 93 99 104 109 112 130 144 148 155 162 172 179 211 221 232 236 239 241 246 261 273 282 304 324 337 340 367 373 379 386 395 407 418 428 518 572 577 603 620 630 641 661 798 810 822 893 898 901 920 927 934 938 939 940 986 1008 1013 1043 1048 1054 1134 1139 1149 1153 1155 1170 1194 1198 1215 1283 1292 1303 1307 1309 1313 1344 1345 1346 1350 1357 1366 1369 1370 1406 1427 1428 1431 1434 1438 1439 1444 1448 1450 1450 1451 1454 2735 2763 2866 2888 2902 2905 2919 2919 2923 2923 2928 2931 2938 2942 2944 2978 2980 2985 2986 2987 2991 2992 2995 2995 2998 3001 3004"}}, "notes": ["Whatever has over nine atoms other than H is in a wider cell than the rest. Each energy is taken against its own cell's clean slab.", "Past the top further bonds part, to give Al(CH3CH(CH2)CH3)2F* + TiF3* + CH3CH(CH2)CH3*, so the path doesn't end at the equation's products, and any backward rate follows only from detailed balance."], "doubts": ["Some of these results are doubtful; see the notes after them."], "notes_on_the_results": {"doubts": ["TiF3* has a moment, but r²SCAN+rVV10 would make the whole slab a magnet. So that method ran without spin, and its energy includes rev-vdW-DF2's change with spin, of -0.01 eV.", "TiF3* has a moment in RPBE that differs from rev-vdW-DF2's by over 2 μB, so that energy may include the slab's own magnetism."]}, "run_times": ["a search for a fragment's poses with the learned potential PET-MAD (152 atoms): 2,538 s on 16 vCPUs (AMD EPYC).", "a search for a step's saddles with the learned potential PET-MAD (157 atoms): 4,916 s on 16 vCPUs (AMD EPYC).", "rev-vdW-DF2 search for a saddle and its ends in our DFT code, with the learned potential PET-MAD choosing the steps, 2 runs (157 atoms): 2,631 to 13,098 s each on 16 vCPUs (AMD EPYC, Intel Xeon).", "rev-vdW-DF2 relaxation of a slab in our DFT code (112 atoms): 58 s on 16 vCPUs (AMD EPYC).", "rev-vdW-DF2 single point on a slab in our DFT code, with a search for lower electronic states, 3 runs (112 to 157 atoms): 33 to 1,631 s each on 16 vCPUs (AMD EPYC, Intel Xeon).", "r²SCAN+rVV10 single point on a slab in our DFT code, with a search for lower electronic states, 2 runs (112 to 157 atoms): 129 to 217 s each on 16 vCPUs (AMD EPYC).", "optB88-vdW single point on a slab in our DFT code, with a search for lower electronic states, 2 runs (112 to 157 atoms): 51 to 150 s each on 16 vCPUs (AMD EPYC).", "RPBE single point on a slab in our DFT code, with a search for lower electronic states, 2 runs (112 to 157 atoms): 76 to 94 s each on 16 vCPUs (AMD EPYC, Intel Xeon).", "searches for saddles and their ends with a learned potential, and not DFT (157 atoms): 73 s on one shared H100.", "rev-vdW-DF2 force constants of an adsorbate by finite differences in our DFT code, 7 runs (157 atoms): 1,882 to 6,483 s each on 16 vCPUs (AMD EPYC, Intel Xeon).", "a run of our DFT code that needed more memory (157 atoms): 2,785 s on 16 vCPUs (AMD EPYC).", "rev-vdW-DF2 force constants of an adsorbate by finite differences in our DFT code (157 atoms): 4,667 s on 32 vCPUs (Intel Xeon)."]}